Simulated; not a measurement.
{"formula": "Cs2SbAs2", "space_group": "Fmmm", "property": "orbital make-up of the electronic states", "method": {"name": "r²SCAN+rVV10, with Löwdin's projections of the states", "program": "our DFT code", "known_error": "In our tests on 61 crystals, our DFT code and VASP agreed within 0.05 eV on a centre and 1 point on a share nine times in ten, but another choice of orbitals often changes a share by 10 to 60% of itself, and typically moves a centre by 0.1 eV, or by 0.3 for an early metal's d and 0.7 for a metal's p."}, "notes": ["Our DFT code projects the states on free atoms' orbitals, made orthogonal by Löwdin's method, and our own script averages over energy, so counts and shares are approximate.", "A shell's centre is the mean energy of the middle 80% of its filled states, over all its element's atoms, and its marks are the means around their 10% and 90% points. Its count includes its share of the bonds, so a formally empty shell has one too.", "Energies are from the valence-band top, and states are counted down to −17 eV. A shell may have gaps between its marks, so its centre is a mean and needn't be a level. Weight in a distant band can pull a mark far out, and the centre too.", "The shares of the highest filled and the lowest empty state are means over any states that are degenerate with them. Those within 0.3 eV can differ, since a flatter band nearby can outweigh that state.", "The rest of the states lies in shells that aren't named, such as most elements' outer s, or in no orbital, as between the atoms. Most metals' empty p shells aren't projected on, so their neighbours' counts and shares take in part of that weight.", "The empty d shell of Cs isn't projected on, so the other atoms' shares take in part of that weight.", "These states are calculated without spin–orbit coupling, which would split Cs 5p and Sb 5p."], "caution": "The crystal's structure or ground state is in some doubt; see the notes after the results.", "structure": {"cell": {"a": 9.952, "b": 10.698, "c": 15.672}, "sites": [["Cs", "8f", 0.25, 0.25, 0.25], ["Cs", "8h", 0, 0.2268, 0], ["Sb", "8i", 0, 0, 0.3395], ["As", "16n", 0.2224, 0, 0.4242]], "relaxed_in": "r²SCAN+rVV10", "starting_structure": "a calculated one, made by putting other elements into a structure from the Materials Project or the Crystallography Open Database and relaxing it with the learned potential PET-OMat"}, "values": {"filled_shells": {"Cs 5p": {"electrons_per_atom": 6.0, "centre_eV": -9.56, "lower_mark_eV": -9.9, "upper_mark_eV": -9.3}, "Sb 5s": {"electrons_per_atom": 1.7, "centre_eV": -9.14, "lower_mark_eV": -12.1, "upper_mark_eV": -5.5}, "Sb 5p": {"electrons_per_atom": 3.6, "centre_eV": -2.52, "lower_mark_eV": -7.5, "upper_mark_eV": -0.6}, "As 4s": {"electrons_per_atom": 1.7, "centre_eV": -10.78, "lower_mark_eV": -13.0, "upper_mark_eV": -5.9}, "As 4p": {"electrons_per_atom": 3.8, "centre_eV": -2.72, "lower_mark_eV": -7.4, "upper_mark_eV": -0.7}}, "shares_within_0.3_eV_of_the_valence_band_top_percent": {"As 4p": 92, "Sb 5p": 1, "the rest": 7}, "shares_within_0.3_eV_of_the_conduction_band_bottom_percent": {"As 4p": 55, "Sb 5p": 22, "As 4s": 4, "Sb 5s": 1, "the rest": 18}, "shares_of_the_highest_filled_state_percent": {"As 4p": 96, "the rest": 4}, "shares_of_the_lowest_empty_state_percent": {"As 4p": 49, "As 4s": 12, "Sb 5p": 9, "the rest": 30}}, "ground_state": {"method": "r²SCAN+rVV10", "program": "our DFT code", "energy_above_hull_meV_per_atom": 16, "magnetic_order": "none"}, "notes_on_the_results": {"notes": ["The highest energy at which Cs 5p holds most of the states is −9.13 eV, and the next band begins 0.30 eV above that.", "The remaining notes are on the crystal's structure and ground state.", "In r²SCAN+rVV10, a gap as narrow as this crystal's is often half the real one, or less."]}, "run_times": {"this_property": ["Our DFT code, r²SCAN+rVV10 single point with density of states (10 atoms, 5×5×5 k-mesh, 9×9×9 k-mesh for the density of states): 39 s on 16 vCPUs (Intel Xeon)."]}}